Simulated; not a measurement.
{"title": "Dissociative adsorption, on bare Ni(111): H₂O dissociates at a bond to H", "sort": "dissociative adsorption", "process": "Steps of this sort occur in chemical vapour and atomic layer deposition. These molecules and this surface are one of many combinations that were calculated for comparison, and need not be a working process.", "equation": "H₂O → OH* + H*", "notation": "A star marks what is bound to the surface.", "surface": "bare Ni(111)", "molecules": ["H₂O, water"], "series": [{"series": "on several surfaces: H₂O dissociates at a bond to H", "what_changes": "the surface", "here": "bare Ni(111)"}, {"series": "on bare Ni(111): HY dissociates at a bond to H", "what_changes": "the molecule HY", "here": "H₂O"}], "method": {"slab": "The slab was cut from the bulk crystal, with 4 atomic layers. The lowest 2 are held at the bulk's places. The cell has r²SCAN+rVV10's own lattice constants. For this record DFT relaxed all but the 32 held atoms of the slab's 64 (Ni₆₄), in a periodic cell of 9.80 by 9.80 Å at 120° (0.83 nm²) that is 22.5 Å high.", "dft": "Plane-wave PAW DFT in our DFT code, with a cutoff of 540 eV (around which the plane waves fade out), a 3×3 mesh of k-points shifted from Γ by 0.5 and 0.5 of a step, Gaussian smearing of 0.2 eV and a dipole correction. Each gas is one molecule in a box, at the same cutoff. Structures were converged on r²SCAN+rVV10's own forces, to 0.03 eV/Å unless a doubt says otherwise, by our optimiser, in which a learned potential only chooses the next point. Each energy is then a single point with a search for lower electronic states, magnetic ones included. That search keeps the metal's magnetic order. The values on a finer k-mesh are single points on the same structures.", "search": "Paths were searched with the potential PET-MAD (PET-MAD-S 1.6, learned from r²SCAN without spin), with D3(BJ) added. From 2 choices of reacting atoms it relaxed 205 poses with the bonds half made, tried to climb from 17 of them to saddles, and drove the bonds from 20 other starts, and found 30 paths, repeats included. The choices were of these sorts: over one Ni atom; with the molecule's H brought to a Ni atom bonded to nine Ni, and its O to a Ni atom bonded to nine Ni. A second learned potential made 140 further searches for saddles and relaxed 200 poses of the adsorbed gas. 5 of the lowest paths were then tried in DFT. The record gives one that runs downhill from the gas if there is one, and otherwise the lowest, preferring those without side reactions. Each saddle has a negative curvature in DFT, and was followed down on both sides. A lower path, or another reaction altogether, may exist. Any barrier between the gas and the path's start wasn't searched for in DFT.", "zero_point_terms": "They are harmonic, from the vibrations of 5 atoms at and around the reacting bonds, with all the others held. Each is for r²SCAN+rVV10's own states, and needn't suit a method whose value is between others.", "warnings": "The optimiser's points go through the program's interface for dynamics, which can warn of a trajectory's energy whenever the search jumps to an unrelated structure. A real change of electronic state at a given structure shows against its single point, and is then listed as a doubt."}, "known_errors": ["This sort of step missed our check against measurements. Against 10 barriers from the gas to the dissociation of H₂, CH₄ and NH₃ on elemental metals, derived from experiments, r²SCAN+rVV10 was off by 0.34 eV on average (55% of their mean size), and too low in 9. Of 24 differences over 0.3 eV between those cases, r²SCAN+rVV10 had the right sign in 24, and was off by 0.26 eV (35%) on average. Most of the references are for a rigid face, where ours relaxes. That of H₂ on Ru is on the way in from the gas, where ours is a later saddle. No precursor was checked.", "In 97 random steps of this kind, searched with one potential, a second search with twice the tries found a path more than 0.1 eV lower, or one with no barrier, in 16, where barriers averaged 0.9 eV. Three slower ones hadn't ended, and neither search can find a mechanism that wasn't among its routes.", "On our structures, mostly of non-metals, VASP's single points repeated 133 of r²SCAN+rVV10's barriers to 0.008 eV on average (1% of their mean size), and 159 reaction energies to 0.012 eV (1%). A finer k-mesh moved such values by under 0.01 eV on average (under 1%), and by 0.17 eV at most.", "Energies are electronic ones, extrapolated to no smearing, with no zero-point, thermal or entropy terms and no spin–orbit coupling. They hold for this slab and coverage, and the slab's size wasn't varied for this case."], "reacting_bonds": {"site_and_mechanism": "with the molecule's H brought to a Ni atom bonded to nine Ni, and its O to a Ni atom bonded to nine Ni", "bonds_to_break": ["H66–O65"], "pairs_that_the_search_drew_together": ["H66–Ni51", "O65–Ni52"]}, "outcome": "One saddle was found on the path.", "values": [{"quantity": "barrier", "definition": "The energy of the saddle less that of the path's start.", "eV": {"r²SCAN+rVV10": 1.0, "rev-vdW-DF2": 0.93, "RPBE": 1.02, "r²SCAN+rVV10 on a finer k-mesh": 1.0}, "agreement": "The slab's 2 methods with dispersion span 0.07 eV, or 7% of r²SCAN+rVV10's value.", "zero_point_term_to_add_eV": {"r²SCAN+rVV10": -0.22}}, {"quantity": "saddle's energy from the gas", "definition": "The energy of the saddle less that of the reactants apart. It's negative where the saddle lies below the gas's level.", "eV": {"r²SCAN+rVV10": 0.41, "rev-vdW-DF2": 0.51, "RPBE": 1.0, "r²SCAN+rVV10 on a finer k-mesh": 0.41}, "zero_point_term_to_add_eV": {"r²SCAN+rVV10": -0.14}}, {"quantity": "reverse barrier", "definition": "The energy of the saddle less that of the path's end.", "eV": {"r²SCAN+rVV10": 1.65, "rev-vdW-DF2": 1.26, "RPBE": 1.06, "r²SCAN+rVV10 on a finer k-mesh": 1.66}, "agreement": "The slab's 2 methods with dispersion span 0.39 eV, or 24% of r²SCAN+rVV10's value.", "zero_point_term_to_add_eV": {"r²SCAN+rVV10": -0.11}}, {"quantity": "adsorption energy", "definition": "The energy of the path's start less that of the reactants apart. It's negative where the gas binds, before it reacts. Only places near the reacting sites were searched.", "eV": {"r²SCAN+rVV10": -0.59, "rev-vdW-DF2": -0.43, "RPBE": -0.02, "r²SCAN+rVV10 on a finer k-mesh": -0.59}, "zero_point_term_to_add_eV": {"r²SCAN+rVV10": 0.08}}, {"quantity": "reaction energy", "definition": "The energy of the path's end less that of the reactants apart. It's negative where the step releases energy. The product is the minimum in which this path ends, and may not be the lowest.", "eV": {"r²SCAN+rVV10": -1.24, "rev-vdW-DF2": -0.76, "RPBE": -0.06, "r²SCAN+rVV10 on a finer k-mesh": -1.25}, "zero_point_term_to_add_eV": {"r²SCAN+rVV10": -0.03}}], "rate_constants": {"about": "log₁₀ of rates in s⁻¹ over one saddle at one site, by harmonic transition-state theory. Each takes its method's energies, and r²SCAN+rVV10's quantum vibrations of the atoms that the zero-point terms cover, with those under 50 cm⁻¹ raised to that. The spread is that of the methods with dispersion. It isn't the whole error, since tunnelling, other paths, anharmonic motion and the other atoms' entropy are left out. None is given where a barrier is too low for the theory, or from a molecule that the method binds by under 3kT. They haven't been checked against measurements, and aren't rates of growth or etching.", "tables": [{"of": "From the gas over the saddle. It's for a free site and an ideal gas at 1 Torr, and holds while adsorbed molecules mostly desorb again. None is given where they would mostly fill the site.", "rates": [{"celsius": 100, "log10_per_second": {"r²SCAN+rVV10": -0.9, "rev-vdW-DF2": -2.2, "RPBE": -8.9}, "spread_in_decades": 1.3}, {"celsius": 200, "log10_per_second": {"r²SCAN+rVV10": -0.1, "rev-vdW-DF2": -1.2, "RPBE": -6.4}, "spread_in_decades": 1.1}, {"celsius": 300, "log10_per_second": {"r²SCAN+rVV10": 0.4, "rev-vdW-DF2": -0.4, "RPBE": -4.8}, "spread_in_decades": 0.8}, {"celsius": 400, "log10_per_second": {"r²SCAN+rVV10": 0.8, "rev-vdW-DF2": 0.1, "RPBE": -3.6}, "spread_in_decades": 0.7}]}, {"of": "From the path's start over the saddle. The molecule can desorb instead, so this doesn't rank gases by how readily they react.", "rates": [{"celsius": 100, "log10_per_second": {"r²SCAN+rVV10": 1.7, "rev-vdW-DF2": 2.6, "RPBE": null}, "spread_in_decades": 0.9}, {"celsius": 200, "log10_per_second": {"r²SCAN+rVV10": 4.0, "rev-vdW-DF2": 4.7, "RPBE": null}, "spread_in_decades": 0.7}, {"celsius": 300, "log10_per_second": {"r²SCAN+rVV10": 5.5, "rev-vdW-DF2": 6.0, "RPBE": null}, "spread_in_decades": 0.5}, {"celsius": 400, "log10_per_second": {"r²SCAN+rVV10": 6.5, "rev-vdW-DF2": 7.0, "RPBE": null}, "spread_in_decades": 0.5}]}, {"of": "Backwards from the path's end over the saddle.", "rates": [{"celsius": 100, "log10_per_second": {"r²SCAN+rVV10": -7.3, "rev-vdW-DF2": -2.1, "RPBE": 0.6}, "spread_in_decades": 5.2}, {"celsius": 200, "log10_per_second": {"r²SCAN+rVV10": -2.8, "rev-vdW-DF2": 1.3, "RPBE": 3.5}, "spread_in_decades": 4.1}, {"celsius": 300, "log10_per_second": {"r²SCAN+rVV10": 0.2, "rev-vdW-DF2": 3.6, "RPBE": 5.4}, "spread_in_decades": 3.4}, {"celsius": 400, "log10_per_second": {"r²SCAN+rVV10": 2.3, "rev-vdW-DF2": 5.2, "RPBE": 6.7}, "spread_in_decades": 2.9}]}]}, "notes": ["A separate search over sites and conformers found no product of this equation alone that lies more than 0.05 eV below this path's."], "states": {"about": "All of these are r²SCAN+rVV10's, unless a key names another method. An atom's number is its place in the cell, and a bonded neighbour is any atom within about 1.3 times the sum of the covalent radii, which at a saddle can be a mere contact. Energies count from the surface before the step, with any arriving gas far away. An imaginary wavenumber is from DFT's curvature along a direction that the optimiser's model gave, so its size is a lower limit. Stiff vibrations are the harmonic ones above 1300 cm⁻¹, of the atoms around the reacting bonds alone. Atoms' moments are Hirshfeld's. Where a molecule has no bound empty level, its LUMO is a state of its box. A d band's centre is taken from 10 eV below the Fermi level to 5 eV above. The dipole is the whole cell's, and is positive where its positive end is on top.", "in_order": [{"state": "the surface before the step", "is": "a minimum", "bonded_neighbours_Å": {"Ni51": "9 Ni at 2.44 to 2.45", "Ni52": "9 Ni at 2.44 to 2.45"}, "bader_charges_e": {"Ni51": -0.03, "Ni52": -0.03}, "moments_muB": {"cell": 50.64, "Ni51": 0.81, "Ni52": 0.81}, "work_function_eV": 4.99, "d_band_centres_from_the_fermi_level_eV": {"Ni51": -1.93, "Ni52": -1.93}, "cell's_moment_by_method_muB": {"r²SCAN+rVV10": 50.6, "rev-vdW-DF2": 41.1, "RPBE": 41.9}, "dipole_e_Å": 0.0}, {"state": "the arriving gas", "is": "a molecule of H₂O", "lengths_Å": {"H66–O65": 0.96}, "stiff_vibrations_per_cm": [1642, 3811, 3913], "bonded_neighbours_Å": {"O65": "H66 0.96, H67 0.96", "H66": "O65 0.96"}, "bader_charges_e": {"O65": -1.13, "H66": 0.57}, "homo_lumo_gap_eV": {"r²SCAN+rVV10": 7.22}}, {"state": "the path's start", "is": "a minimum", "energy_eV": -0.59, "lengths_Å": {"H66–O65": 0.97, "H66–Ni51": 2.96, "O65–Ni52": 2.11}, "stiff_vibrations_per_cm": [1601, 3671, 3770], "bonded_neighbours_Å": {"Ni51": "9 Ni at 2.42 to 2.48", "Ni52": "O65 2.11, 9 Ni at 2.47 to 2.52", "O65": "H67 0.97, H66 0.97, Ni52 2.11", "H66": "O65 0.97"}, "bader_charges_e": {"Ni51": -0.08, "Ni52": 0.18, "O65": -1.16, "H66": 0.59, "sum over the atoms from the gas": 0.03}, "moments_muB": {"cell": 50.49, "Ni51": 0.77, "Ni52": 0.86, "O65": 0.02, "H66": 0.0}, "work_function_eV": 4.34, "dipole_e_Å": 0.3}, {"state": "the saddle", "is": "a saddle", "energy_eV": 0.41, "lengths_Å": {"H66–O65": 1.52, "H66–Ni51": 1.78, "O65–Ni52": 1.93}, "imaginary_wavenumber_per_cm": 917, "stiff_vibrations_per_cm": [3741], "bonded_neighbours_Å": {"Ni51": "H66 1.78, 9 Ni at 2.43 to 2.51", "Ni52": "O65 1.93, 9 Ni at 2.45 to 2.52", "O65": "H67 0.97, Ni52 1.93", "H66": "Ni56 1.74, Ni51 1.78"}, "bader_charges_e": {"Ni51": 0.02, "Ni52": 0.27, "O65": -1.04, "H66": 0.02, "sum over the atoms from the gas": -0.46}, "moments_muB": {"cell": 50.17, "Ni51": 0.65, "Ni52": 0.76, "O65": -0.01, "H66": -0.02}, "work_function_eV": 5.02, "dipole_e_Å": -0.01, "other_bonds_since_the_reactants": "Ni56–H66 formed"}, {"state": "the path's end", "is": "a minimum", "energy_eV": -1.24, "lengths_Å": {"H66–O65": 2.72, "H66–Ni51": 1.71, "O65–Ni52": 1.98}, "stiff_vibrations_per_cm": [3794], "bonded_neighbours_Å": {"Ni51": "H66 1.71, 9 Ni at 2.40 to 2.51", "Ni52": "H66 1.76, O65 1.98, 9 Ni at 2.43 to 2.56", "O65": "H67 0.96, Ni64 1.93, Ni63 1.95, Ni52 1.98", "H66": "Ni56 1.65, Ni51 1.71, Ni52 1.76"}, "bader_charges_e": {"Ni51": 0.04, "Ni52": 0.3, "O65": -1.19, "H66": -0.3, "sum over the atoms from the gas": -0.88}, "moments_muB": {"cell": 50.01, "Ni51": 0.62, "Ni52": 0.83, "O65": 0.09, "H66": 0.0}, "work_function_eV": 4.52, "dipole_e_Å": 0.21, "other_bonds_since_the_reactants": "Ni52–H66, Ni56–H66, Ni63–O65 and Ni64–O65 formed"}]}, "structures": {"about": "Positions in Å of the reacting groups and the atoms that hold them, with the vacuum along +z. The slab is periodic in its plane, so two bonded atoms may be printed a cell apart. The minima and saddles are r²SCAN+rVV10's.", "the path's start": "Ni51 2.47 1.39 11.96; Ni52 1.23 3.53 12.10; Ni56 3.70 3.53 11.96; Ni63 0.00 1.39 11.97; Ni64 -1.23 3.53 11.97; O65 1.26 3.54 14.21; H66 1.91 2.87 14.46; H67 1.65 4.39 14.46", "the saddle": "Ni51 2.49 1.39 11.98; Ni52 1.21 3.55 12.09; Ni56 3.69 3.52 11.99; Ni63 -0.01 1.39 11.97; Ni64 -1.24 3.54 11.97; O65 1.40 3.20 13.97; H66 2.56 2.79 13.09; H67 1.74 3.97 14.44", "the path's end": "Ni51 2.50 1.38 11.99; Ni52 1.28 3.56 12.11; Ni56 3.71 3.55 11.99; Ni63 -0.01 1.35 12.04; Ni64 -1.28 3.57 12.03; O65 -0.07 2.81 13.33; H66 2.62 2.78 12.95; H67 -0.08 2.79 14.30"}, "run_times": ["search for the step's paths with the learned potential PET-MAD and D3(BJ) (67 atoms): 1,800 s on 16 vCPUs (AMD EPYC).", "first guesses at the step's saddles with the learned potential PET-MAD and D3(BJ) (67 atoms): 188 s on 16 vCPUs (AMD EPYC).", "searches for saddles and their ends with a learned potential, and not DFT, 3 runs (67 atoms): 11 to 66 s each on one shared H100.", "turning groups about their bonds, with no energies: 2 s on 4 vCPUs (Intel Xeon).", "relaxations with a learned potential, and not DFT, 2 runs (67 atoms): 14 to 28 s each on one shared H100.", "checks of the proposed structures with the learned potential PET-MAD and D3(BJ), 2 runs (67 atoms): 22 to 63 s each on 8 vCPUs (AMD EPYC).", "r²SCAN+rVV10 relaxation in our DFT code, with the learned potential PET-MAD choosing the steps, 7 runs (64 to 67 atoms): 475 to 1,333 s each on 16 vCPUs (AMD EPYC, Intel Xeon).", "r²SCAN+rVV10 single point in our DFT code, with a search for lower electronic states, 10 runs (64 to 67 atoms): 357 to 972 s each on 16 vCPUs (AMD EPYC, Intel Xeon).", "r²SCAN+rVV10 relaxation of a molecule in our DFT code, with the learned potential PET-MAD choosing the steps (3 atoms): 12 s on 8 vCPUs (AMD EPYC).", "r²SCAN+rVV10 single point of a molecule in our DFT code, with a search for lower electronic states, 2 runs (3 atoms): 15 to 23 s each on 8 vCPUs (AMD EPYC, Intel Xeon).", "r²SCAN+rVV10 search for saddles and their ends in our DFT code, with the learned potential PET-MAD choosing the steps (67 atoms): 49,381 s on 16 vCPUs (AMD EPYC).", "search for the lowest product with the learned potential PET-MAD and D3(BJ) (67 atoms): 264 s on 16 vCPUs (AMD EPYC).", "rev-vdW-DF2 single point of a molecule in our DFT code, with a search for lower electronic states (3 atoms): 11 s on 8 vCPUs (AMD EPYC).", "RPBE single point of a molecule in our DFT code, with a search for lower electronic states (3 atoms): 6 s on 8 vCPUs (AMD EPYC).", "rev-vdW-DF2 single point in our DFT code, with a search for lower electronic states (64 atoms): 174 s on 16 vCPUs (AMD EPYC).", "RPBE single point in our DFT code, with a search for lower electronic states (64 atoms): 444 s on 16 vCPUs (Intel Xeon).", "r²SCAN+rVV10 single point in our DFT code, with a search for lower electronic states (64 atoms): 751 s on 60 vCPUs (AMD EPYC).", "rev-vdW-DF2 single points on 3 structures in our DFT code, with a search for lower electronic states (67 atoms): 1,342 s on 16 vCPUs (Intel Xeon).", "RPBE single points on 3 structures in our DFT code, with a search for lower electronic states (67 atoms): 412 s on 16 vCPUs (AMD EPYC).", "r²SCAN+rVV10 single points on 3 structures in our DFT code, with a search for lower electronic states (67 atoms): 1,211 s on 60 vCPUs (AMD EPYC).", "r²SCAN+rVV10 force constants by finite differences in our DFT code, 4 runs (64 to 67 atoms): 980 to 2,717 s each on 16 vCPUs (AMD EPYC, Intel Xeon).", "r²SCAN+rVV10 force constants by finite differences in our DFT code (3 atoms): 35 s on 8 vCPUs (AMD EPYC)."]}